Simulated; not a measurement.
{"formula": "Fe2HfSnO6", "space_group": "P1", "property": "refractive index and optical absorption", "method": {"name": "r²SCAN+U by independent particles, moved to HSE06's gap, without excitons, local fields, phonons or spin–orbit coupling", "program": "dft", "known_error": "We have no test on magnets, and in our tests on 54 other crystals with direct gaps over 1.2 eV, it missed the refractive index measured below the gap by 3% on average."}, "notes": ["In a magnet one shift for all transitions is crude, and those within an ion's own shell, which colour many such crystals, are missing.", "The onsets share the error of HSE06's gap. In our tests on 44 magnetic insulators of 3d metals, HSE06 missed the measured gap, mostly an edge of absorption, by 0.7 eV on average, and was usually too wide.", "The remaining notes are on the crystal's structure and ground state.", "In our tests on oxides, the gap in r²SCAN with a U missed measured ones by 0.5 eV on average, and was about as often too wide as too narrow.", "r²SCAN+U can choose the wrong magnetic order, or give one to a crystal that really has none."], "caution": "The crystal's structure or ground state is in some doubt; see the notes after the results.", "structure": {"cell": {"a": 5.285, "b": 5.34, "c": 5.64, "alpha": 61.88, "beta": 62.25, "gamma": 60.59}, "sites": [["Fe", "1a", 0, 0, 0], ["Fe", "1a", 0.4991, 0.5002, 0.5089], ["Hf", "1a", 0.2154, 0.2005, 0.3702], ["Sn", "1a", 0.7098, 0.7017, 0.8765], ["O", "1a", 0.0895, 0.8137, 0.6639], ["O", "1a", 0.3274, 0.5838, 0.1792], ["O", "1a", 0.4103, 0.0816, 0.6842], ["O", "1a", 0.6028, 0.9247, 0.1608], ["O", "1a", 0.8142, 0.4233, 0.6647], ["O", "1a", 0.9273, 0.3187, 0.1628]], "relaxed_in": "r²SCAN+U (U = 2.5 eV on Fe)", "starting_structure": "a calculated one from the Alexandria database"}, "values": {"refractive_index_at_long_wavelengths": 2.05, "electronic_permittivity": 4.21, "refractive_index_at_589_nm": 2.1, "refractive_index_at_589_nm_by_polarisation": {"perpendicular to the ab plane": 2.08, "along b": 2.11, "at 30° from a": 2.12}, "birefringence_at_long_wavelengths": 0.036, "birefringence_at_589_nm": 0.041, "abbe_number": null, "onset_of_direct_absorption_at_1_per_μm_eV": 3.35, "onset_above_band_gap_eV": 0.78, "onset_of_direct_absorption_at_10_per_μm_eV": 4.93, "direct_absorption_at_589_nm_per_μm": 0, "efficiency_of_an_ideal_solar_cell_0.5_μm_thick_by_direct_absorption_percent": 2.2}, "ground_state": {"method": "r²SCAN+U", "program": "dft", "energy_above_hull_meV_per_atom": 35, "magnetic_order": "ferrimagnetic"}, "notes_on_the_results": {"notes": ["Every transition is moved up by 0.52 eV, which makes the least direct gap 2.68 eV, as in HSE06. The band gap in HSE06 is 2.58 eV, and without phonons nothing is absorbed between the two.", "The transition across r²SCAN+U's least direct gap, at Γ, is weak: its Kane energy 2|p|²/m is 0.02 eV, as a mean over polarisations. The first transition at that point whose mean Kane energy is 1 eV or more lies 2.16 eV higher.", "Direct absorption that is under 1 per μm, but can still matter in a thick piece, begins at the least direct gap of 2.68 eV.", "Some polarisation reaches 1 per μm at 3.29 eV, and at 3.46 eV all of them do, a spread of 0.18 eV. The first polarisation lies at 47° from b and the last at 28° from c, 85° apart.", "Up to 10 eV, the mean ε₂, smoothed by 0.1 eV, has peaks of 0.40 at 3.6 eV, 4.5 at 6.7 eV and 4.7 at 8.0 eV.", "The mean index rises by 0.0423 from 656 to 486 nm, for an Abbe number of 26.1, which doesn't count, since the crystal absorbs at or near those wavelengths.", "Sunlight (AM1.5G) offers 5.3 mA/cm² above the band gap of 2.58 eV, of which a film 500 nm thick on a mirror, with no reflection at its front, absorbs 1.1 by direct transitions. With only the radiative loss of a perfect absorber with that gap, a film's efficiency would be 2.2%.", "The remaining notes are on the crystal's structure and ground state.", "The lowest calculated mixture of competing phases rests on the fitted energy of Fe, with which that metal's compounds are usually off by 0.1 eV for each of its atoms, and seldom by over 0.3. Alloys and other metal-rich compounds of Fe are left out in r²SCAN+U, and one of them might lower the mixture.", "Its opposed Fe moments are equal, as in an antiferromagnet, and it counts as ferrimagnetic only because no symmetry relates their sites."]}, "run_times": {"this_property": ["HSE06 single point with band energies (10 atoms, 4×4×4 k-mesh, bands at 1 k-point, spin-polarised): 62 s on 16 vCPUs (AMD EPYC).", "r²SCAN+U single point with independent-particle optics (10 atoms, 7×7×7 k-mesh, 97 bands, k·p interpolation between the k-points, spin-polarised): 88 s on 16 vCPUs (AMD EPYC).", "r²SCAN+U single point with independent-particle optics (10 atoms, 7×7×7 k-mesh, 1 k-point for the optics, 30 empty bands, spin-polarised): 2.0 min on 16 vCPUs (AMD EPYC).", "Together these used 72 vCPU-minutes."]}}